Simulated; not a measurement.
{"formula": "Lu(SeO3)F", "space_group": "P2_1/m", "property": "large polarons", "method": {"name": "r²SCAN, by Fröhlich's model and Feynman's solution of it, from the band masses, the Born charges and the vibrations at Γ", "program": "dft", "known_error": "In our tests on six simple semiconductors and halides, the electrons' coupling lay within 20% of the value that follows from measurements in five (listed by Devreese, arXiv:cond-mat/0004497) and was half of it in CuCl (whose measured phonon we took from memory), and holes, edges of d or f bands and compounds of Pb, Bi or Po weren't tested."}, "notes": ["Spin–orbit coupling is left out. Where an edge is made of the levels of Se, other than s levels, it can change that carrier's mass severalfold, and the other values change with the mass.", "Masses are in electron masses, at the polar phonons' energy from each band edge, and α is the Fröhlich coupling. The model leaves out short-range forces, which can trap a carrier whatever its α.", "Here k is in the reciprocal vectors of the cell that is given.", "The remaining notes are on the crystal's structure and ground state.", "The gap in r²SCAN is typically 20 to 30% too narrow, by our tests."], "values": {"electron_frohlich_coupling": 4.84, "electron_polaron_binding_meV": 266, "electron_polaron_mass_m_e": 6.8, "hole_frohlich_coupling": 6.7, "hole_polaron_binding_meV": null, "hole_polaron_mass_m_e": null, "mean_longitudinal_polar_phonon_meV": 51}, "structure": {"cell": {"a": 4.304, "b": 6.89, "c": 6.485, "beta": 95.08}, "sites": [["Lu", "2e", 0.0382, 0.25, 0.129], ["Se", "2e", 0.8181, 0.25, 0.6472], ["O", "2e", 0.0809, 0.25, 0.4732], ["O", "4f", 0.0499, 0.5725, 0.1796], ["F", "2e", 0.5372, 0.25, 0.1368]], "relaxed_in": "r²SCAN", "starting_structure": "a calculated one from the Materials Project"}, "ground_state": {"method": "r²SCAN", "program": "dft", "energy_above_hull_meV_per_atom": 2, "magnetic_order": "none"}, "notes_on_the_results": {"notes": ["ε∞ is 2.90 and ε₀ is 7.72, and 1/ε∞ − 1/ε₀, as a mean over directions, is 0.213. The longitudinal polar modes that screen most lie between 24 and 107 meV. One mean stands for them only roughly.", "Electrons, at the zone-boundary point k = (0.5, 0, −0.5): the conductivity mass is 1.7, and α uses ⟨√m⟩² = 1.8. Summed over the polar modes, α is 4.84, and with a mean phonon of 51 meV the length √(ħ/2mω) is 6.5 Å. The polaron is bound by 266 meV, and its mass is 6.8. By direction and band, the masses run from about 1.2 to 3.9 or more, so one mass stands for them only roughly.", "Holes, at a point near k = (0.5, 0.25, 0): the conductivity mass is 2.4, and α uses ⟨√m⟩² = 3.4. Summed over the polar modes, α is 6.70, and with a mean phonon of 51 meV the length √(ħ/2mω) is 4.7 Å. The polaron is bound by 392 meV, and its mass is 66. With the band's anisotropy, the coupling adds to the polaron's mass, to first order, as α = 9.78 would in a round band. By direction and band, the masses run from about 1.0 to 23 or more, so one mass stands for them only roughly. The polaron's binding and mass count as no value, since so strongly coupled a carrier may well trap itself and hop, which a large polaron's model doesn't describe.", "Each band within 0.12 eV of an edge is calculated out to 0.4 Å⁻¹ from it, and interpolated smoothly between the calculated directions. The conductivity mass is from the carriers' mean squared speed in those bands, by Boltzmann's weights. Their kT is set to two fifths of the phonons' energy, so that a parabolic band's current would be carried at that energy.", "For the coupling and the range of masses, a band is taken as a parabola in each direction, which understates α and the polaron's mass where it flattens further out. Where it doesn't reach the phonons' energy, the parabola is fitted where it comes nearest to that, and is rough. In the coupling, a split-off band counts by its Boltzmann factor at 300 K, or is left out if it's over 0.04 eV away and flat in some direction. A polaron's mass is the conductivity mass times the factor that Feynman's whole solution gives for the ellipsoid that best fits its band."]}, "run_times": {"this_property": ["r²SCAN DFPT Γ-point phonons, permittivity and Born charges with their ground state (12 atoms, 48 k-points, further k-points of its own for the field's response): 30 s on 16 vCPUs (AMD EPYC).", "r²SCAN single point with band energies, 2 runs (12 atoms, 48 k-points): 8 s (bands at 105 k-points) and 11 s (bands at 196 k-points) on 16 vCPUs (AMD EPYC).", "Together these used 13 vCPU-minutes."]}}